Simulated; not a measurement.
{"formula": "Cd2Ru(CN)6", "space_group": "P-31m", "property": "electronic permittivity and Born charges", "method": {"name": "HSE06 perturbation theory, with the ions held, on the structure from r²SCAN", "program": "dft", "known_error": "In our tests of HSE06 on 19 crystals without moments, the electronic permittivity was typically 2% from the measured one, and at worst 35% too low."}, "notes": ["The indices and the reflectance, at normal incidence, hold well below the gap and above the vibrations, and the polarisability is by Clausius and Mossotti's relation. A single permittivity is a mean over directions, and the single index and the reflectance follow from the mean electronic permittivity. The principal indices are listed lowest first, and the birefringence is their spread.", "Tensors have x along a and y in the plane of a and b, and a Born tensor is that of the atom at its site's listed position, with a row for each direction of the field.", "The structure's stability wasn't tested in HSE06.", "The remaining notes are on the crystal's structure and ground state.", "The gap in r²SCAN is typically 20 to 30% too narrow, by our tests."], "structure": {"cell": {"a": 6.355, "c": 6.623}, "sites": [["Cd", "2c", "1/3", "2/3", 0], ["Ru", "1b", 0, 0, 0.5], ["C", "6k", 0.2494, 0, 0.3155], ["N", "6k", 0.3846, 0, 0.1949]], "relaxed_in": "r²SCAN", "starting_structure": "a calculated one from the Open Quantum Materials Database"}, "values": {"electronic_permittivity": 3.44, "refractive_index": 1.85, "principal_refractive_indices": [1.812, 1.812, 1.937], "birefringence": 0.125, "reflectance_below_the_gap": 0.09, "electronic_polarisability_Å3_per_formula_unit": 24.8, "electronic_permittivity_tensor": [[3.28, 0, 0], [0, 3.28, 0], [0, 0, 3.75]], "born_charges_e": [{"site": "Cd", "mean": 2.84, "tensor": [[2.71, 0, 0], [0, 2.71, 0], [0, 0, 3.11]]}, {"site": "Ru", "mean": -2.79, "tensor": [[-2.7, 0, 0], [0, -2.7, 0], [0, 0, -2.98]]}, {"site": "C", "mean": 1.23, "tensor": [[1.83, 0, -1.21], [0, 0.37, 0], [-1.24, 0, 1.49]]}, {"site": "N", "mean": -1.71, "tensor": [[-2.03, 0, 1.5], [0, -1.08, 0], [1.23, 0, -2.03]]}]}, "ground_state": {"method": "r²SCAN", "program": "dft", "energy_above_hull_meV_per_atom": 133, "magnetic_order": "none"}, "run_times": {"this_property": ["HSE06 single point (15 atoms, 12 k-points): 16 s on 16 vCPUs (Intel Xeon).", "HSE06 DFPT permittivity and Born charges with their ground state (15 atoms, 12 k-points, further k-points of its own for the field's response): 44 s on 16 vCPUs (Intel Xeon).", "Together these used 16 vCPU-minutes."]}}